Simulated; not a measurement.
{"formula": "Ru3B", "space_group": "Cmcm", "property": "relaxed structure and formation energy", "method": {"name": "r²SCAN", "program": "dft", "known_error": "On alloys and other crystals with few anions or none in our tests, it missed measured formation enthalpies by 0.05 eV per atom and volumes by 1.5% on average. Its competing phases and elements may have used one too. Put on one zero, their energies agreed within 0.13 meV per atom in nine of ten, but about one magnetic run in fifty ended in another state."}, "notes": ["A learned potential took the relaxation's first steps, and DFT finished it. No distortion of lower symmetry was looked for, except any that an order of spins or orbitals brings, so the crystal may be unstable against one.", "The hull is built from a list of measured and predicted phases of these elements, in the same method. Most of those were relaxed by a learned potential and then loosely by DFT, which in a few left the potential's cell as it was.", "In our tests the cohesive energies of 22 transition metals missed by 0.4 eV per atom on average, and a compound carries its elements' errors in proportion.", "The states at the Fermi level are averaged over about 0.1 eV.", "A label such as Ru1 counts that element's sites, in the structure's order.", "The formation energy is relative to hcp Ru and α-rhombohedral B."], "structure": {"cell": {"a": 2.798, "b": 9.012, "c": 7.385}, "sites": [["Ru", "4c", 0, 0.0816, 0.25], ["Ru", "8f", 0, 0.3676, 0.067], ["B", "4c", 0, 0.7645, 0.25]], "relaxed_in": "r²SCAN", "before_relaxation": {"source": "a guess, made by putting other elements into another crystal's structure, and relaxing or resizing it with learned potentials", "space_group": "Cmcm", "cell": {"a": 2.789, "b": 9.076, "c": 7.332}, "sites": [["Ru", "4c", 0, 0.0787, 0.25], ["Ru", "8f", 0, 0.3682, 0.067], ["B", "4c", 0, 0.7606, 0.25]]}}, "values": {"formation_energy_eV_per_atom": -0.12, "energy_above_hull_meV_per_atom": 58, "cohesive_energy_eV_per_atom": 6.39, "band_gap_eV": 0.0, "states_at_fermi_level_per_eV_per_atom": 0.78, "unenhanced_sommerfeld_coefficient_mJ_per_K2_per_mol_of_atoms": 1.83, "density_g_per_cm3": 11.2, "volume_Å3_per_atom": 11.64, "magnetic_order": "none", "dimensions_of_bonding": 3, "is_polar": false, "nearest_neighbours_Å": {"Ru–B": 2.16}, "neighbours": {"Ru1": "2 B at 2.16 Å (81° apart) and 12 Ru at 2.74 to 2.91 Å [1 more B at 2.86 Å]", "Ru2": "3 B (2 at 2.16 and 1 at 2.63 Å, the nearest two 81° apart) and 11 Ru at 2.58 to 2.91 Å", "B": "8 Ru (6 at 2.16 and 2 at 2.63 Å)"}, "lowest_mixture_of_other_formulas": [{"formula": "RuB", "space_group": "P-6m2", "share_of_atoms": 0.5, "formation_energy_eV_per_atom": -0.356, "structure_is_by_analogy": true}, {"formula": "Ru", "share_of_atoms": 0.5}], "energy_above_that_mixture_meV_per_atom": 58}, "notes_on_the_results": {"notes": ["Another structure of this formula, one built by analogy in space group Pnma, lies 41 meV per atom above the crystal.", "The relaxed crystal is itself among the listed phases, one built by analogy with a form of Tc₃B.", "No lower state came from starting with parallel or opposed spins."]}, "run_times": {"relaxation_and_ground_state": ["The learned potential PET-MAD, first guess at the structure, which DFT may not use (8 atoms): 15 s on 4 vCPUs (AMD EPYC).", "r²SCAN single point, 9 runs (8 atoms): from 9 s (432 k-points, light settings) to 26 s (432 k-points, spin-polarised, light settings) on 4 vCPUs (AMD EPYC), summing to 2.5 min.", "r²SCAN single point, 3 runs (spin-polarised, light settings): from 8 s (16 atoms, 216 k-points) to 16 s (8 atoms, 432 k-points) on 16 vCPUs (AMD EPYC), summing to 34 s.", "r²SCAN relaxation (8 atoms, 432 k-points, 6 steps): 9 s on 16 vCPUs (AMD EPYC).", "r²SCAN single point with band energies (8 atoms, 576 k-points, bands at 396 k-points): 9 s on 16 vCPUs (AMD EPYC).", "Together these used 25 vCPU-minutes."]}}